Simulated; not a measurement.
{"formula": "Ba2InSe4", "space_group": "P-1", "property": "spin–orbit splittings at the band edges", "method": {"name": "r²SCAN with spin–orbit coupling", "program": "dft", "known_error": "In our tests on 11 semiconductors with no atom heavier than tellurium, r²SCAN's split-off energies were typically 5% under the measured ones (in Carrier and Wei, arXiv:cond-mat/0403409), while its gaps are usually too narrow, and its spin splittings have had only one test against measurement (Sakano et al., arXiv:1205.3005)."}, "notes": ["The bands, and so the gap, were made self-consistent with spin–orbit coupling, with no atom moved.", "The crystal has an inversion, which with time reversal keeps every level twofold, so no band's spins are split.", "Coordinates of k are in the reciprocal axes of the conventional cell.", "The remaining notes are on the crystal's structure and ground state.", "The gap in r²SCAN+rVV10 is typically 20 to 30% too narrow, by our tests."], "structure": {"cell": {"a": 6.481, "b": 10.433, "c": 13.506, "alpha": 104.48, "beta": 90.32, "gamma": 91.04}, "sites": [["Ba", "2i", 0.2386, 0.0791, 0.379], ["Ba", "2i", 0.2549, 0.433, 0.1101], ["Ba", "2i", 0.2554, 0.6219, 0.4769], ["Ba", "2i", 0.2583, 0.8925, 0.85], ["In", "2i", 0.1586, 0.8032, 0.1082], ["In", "2i", 0.3278, 0.206, 0.6971], ["Se", "2i", 0.0641, 0.3522, 0.312], ["Se", "2i", 0.2396, 0.3372, 0.5699], ["Se", "2i", 0.2447, 0.2198, 0.8852], ["Se", "2i", 0.2434, 0.0433, 0.1133], ["Se", "2i", 0.2467, 0.6266, 0.9466], ["Se", "2i", 0.2627, 0.9556, 0.6051], ["Se", "2i", 0.2672, 0.7455, 0.2781], ["Se", "2i", 0.4329, 0.3512, 0.3115]], "relaxed_in": "r²SCAN+rVV10", "starting_structure": "a guess, made by putting other elements into another crystal's structure, and relaxing or resizing it with learned potentials"}, "values": {"r²SCAN_gap_without_the_coupling_eV": 1.4, "r²SCAN_gap_with_the_coupling_eV": 1.37, "valence_top_at": "near k = (0.5, 0, −0.17)", "conduction_bottom_at": "zone-boundary point k = (0.5, 0, 0)", "valence_spin_splitting_meV": 0, "valence_spin_splitting_coefficient_α_eV_Å": 0, "conduction_spin_splitting_meV": 0, "conduction_spin_splitting_coefficient_α_eV_Å": 0}, "ground_state": {"method": "r²SCAN+rVV10", "program": "dft", "energy_above_hull_meV_per_atom": 2, "magnetic_order": "none"}, "notes_on_the_results": {"notes": ["Without the coupling, neither edge is a threefold level that lies clear of the other bands, so no split-off energy is given."]}, "run_times": {"this_property": ["r²SCAN single point, 2 runs (28 atoms): 9 s (12 k-points) and 20 s (48 k-points) on 16 vCPUs (AMD EPYC).", "r²SCAN single point with band energies, 2 runs (28 atoms, 12 k-points): 23 s (bands at 29 k-points) and 51 s (bands at 87 k-points) on 16 vCPUs.", "r²SCAN+SOC single point with band energies (28 atoms, 12 k-points, with a search for the band edges over many further k-points): 95 s on 16 vCPUs (AMD EPYC).", "Together these used 53 vCPU-minutes."]}}